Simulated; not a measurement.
{"formula": "La3AgAl3Si2", "space_group": "P-62m", "property": "relaxed structure and formation energy", "method": {"name": "r²SCAN", "program": "dft", "known_error": "On alloys and other crystals with few anions or none in our tests, it missed measured formation enthalpies by 0.05 eV per atom and volumes by 1.5% on average. Its competing phases and elements may have used any of our builds. Put on one zero, their energies agreed within 0.13 meV per atom in nine of ten, but about one magnetic run in fifty ended in another state."}, "notes": ["A learned potential took the relaxation's first steps, and DFT finished it. No distortion of lower symmetry was looked for, except any that an order of spins or orbitals brings, so the crystal may be unstable against one.", "The hull is built from a list of measured and predicted phases of these elements, in the same method. Most of those were relaxed by a learned potential and then loosely by DFT, which in a few left the potential's cell as it was.", "In our tests the cohesive energies of 22 transition metals missed by 0.4 eV per atom on average, and a compound carries its elements' errors in proportion.", "The states at the Fermi level are averaged over about 0.1 eV.", "The formation energy is relative to double hcp La, fcc Ag, fcc Al and diamond Si.", "Our list of phases has no other structure of this formula, so none was compared."], "values": {"formation_energy_eV_per_atom": -0.561, "energy_above_hull_meV_per_atom": 82, "cohesive_energy_eV_per_atom": 4.42, "band_gap_eV": 0.0, "states_at_fermi_level_per_eV_per_atom": 0.47, "unenhanced_sommerfeld_coefficient_mJ_per_K2_per_mol_of_atoms": 1.1, "density_g_per_cm3": 5.34, "volume_Å3_per_atom": 22.86, "magnetic_order": "none", "dimensions_of_bonding": 3, "is_polar": false, "nearest_neighbours_Å": {"Ag–Al": 2.81, "Al–Si": 2.86, "La–Ag": 3.03}, "neighbours": {"La": "1 Ag at 3.03 Å, 4 Si at 3.13 Å, 6 Al (2 at 3.39 and 4 at 3.46 Å) and 4 La at 3.79 Å", "Ag": "6 Al at 2.81 Å and 3 La at 3.03 Å", "Al": "2 Ag at 2.81 Å, 2 Si at 2.86 Å, 2 Al at 2.94 Å and 6 La (2 at 3.39 and 4 at 3.46 Å)", "Si": "3 Al at 2.86 Å and 6 La at 3.13 Å"}, "lowest_mixture_of_other_formulas": [{"formula": "LaAlSi", "space_group": "I4_1md", "share_of_atoms": 0.667, "formation_energy_eV_per_atom": -0.745, "structure_is_from": "the Materials Project"}, {"formula": "LaAgAl", "space_group": "Imm2", "share_of_atoms": 0.333, "formation_energy_eV_per_atom": -0.439, "structure_is_by_analogy": true}], "energy_above_that_mixture_meV_per_atom": 82}, "structure": {"cell": {"a": 7.274, "c": 4.49}, "sites": [["La", "3f", 0.4169, 0, 0], ["Ag", "1a", 0, 0, 0], ["Al", "3g", 0.7666, 0, 0.5], ["Si", "2d", "1/3", "2/3", 0.5]], "relaxed_in": "r²SCAN", "before_relaxation": {"source": "a guess, made by putting other elements into a known structure and scaling its cell", "space_group": "P-62m", "cell": {"a": 7.312, "c": 4.382}, "sites": [["La", "3f", 0.4062, 0, 0], ["Ag", "1a", 0, 0, 0], ["Al", "3g", 0.7634, 0, 0.5], ["Si", "2d", "1/3", "2/3", 0.5]]}}, "notes_on_the_results": {"notes": ["No lower state came from starting with parallel or opposed spins."]}, "run_times": {"relaxation_and_ground_state": ["The learned potential PET-MAD, first guess at the structure, which DFT may not use (9 atoms): 16 s on 4 vCPUs (AMD EPYC).", "r²SCAN single point, 9 runs: from 9 s (9 atoms, 200 k-points, light settings) to 34 s (18 atoms, 100 k-points, spin-polarised, light settings) on 4 vCPUs (AMD EPYC), summing to 2.7 min.", "r²SCAN single point, 3 runs (18 atoms, 144 k-points, spin-polarised, light settings): 24 to 28 s each on 16 vCPUs (AMD EPYC), summing to 78 s.", "r²SCAN relaxation (9 atoms, 225 k-points, 6 steps): 22 s on 4 vCPUs (AMD EPYC).", "r²SCAN single point with band energies (9 atoms, 324 k-points, bands at 116 k-points): 9 s on 16 vCPUs (AMD EPYC).", "Together these used 37 vCPU-minutes."]}}